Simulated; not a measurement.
{"material": "amorphous SiO₂/largely crystalline HfO₂ with an oxide layer of 75% Mo and 25% Ta", "family": "dipole layers between amorphous silica and largely crystalline hafnia", "design": {"dopant": "Ta", "codopant": "Mo", "share": 75}, "added_cations_1e14_per_cm2": {"Mo": 5.44, "Ta": 1.81}, "method": "Learned potentials made this structure. NEP89 quenched the two films, and PET-MAD relaxed them, and then, with every mass set to 25 u, melted the middle of the stack at 5000 K, held it at 3200 K for 4.5 ps, cooled it to 1400 K in 9 ps and then to 100 K, and relaxed it. r²SCAN at 500 eV (PAW, Γ point, dipole correction) then relaxed it for up to 12 steps, towards 0.12 eV/Å. Atoms tagged 0 stayed where the potentials put them, and those tagged 2 moved as one body. The undoped stacks' and crystalline oxides' values were calculated beforehand in the DFT code, with the same PAW files. A threshold shift is the vacuum step of a blank, which is the same stack with a layer of HfO₂, less this stack's.", "check_against_measurements": "This method missed its check: for six elements, differences between mean shifts were 0.32 V off, where 0.25 was allowed and predicting no change gives 0.44. That supports a large change's direction, and not its size. The other quantities are unchecked. No measured shift was compared for Mo.", "limits": "There is no silicon channel, gate metal or fixed charge, and the layer was put at the interface by hand. The potentials have no explicit long-range electrostatics. PET-MAD's energies favour large dipoles more than r²SCAN's do, so it probably exaggerates differences between layers. The slab's free faces can set its gap. The melt's height is fixed by an assumed volume for each oxide, which the added thickness mostly repeats.", "note": "This is one small glass. Its step scatters from glass to glass by 0.6 to 1.2 V, depending on the layer, so only the mean of many is a prediction. A state's shares are as the DFT code divides it among the atoms, and another division would give other shares.", "zero_of_the_shifts": "The blank only adds HfO₂ to HfO₂, which should shift nothing, yet its vacuum step lies 0.26 ± 0.05 V from that of the stack with no layer, for an unknown cause. So the zero of these shifts is unsure by about that much, and those from the blank were mostly more negative than the measured ones.", "threshold_shift_of_all_cells_V": {"mean": -0.42, "standard_error": 0.08, "cells": 127, "mean_from_the_stack_with_no_layer": -0.156}, "r2SCAN": {"vacuum_step_hafnia_less_silica_eV": -2.028, "slab_gap_eV": 2.56, "highest_filled_state_shares": {"Si": 0.0, "O": 0.97, "Hf": 0.0, "Ta": 0.0, "Mo": 0.03}, "lowest_empty_state_shares": {"Si": 0.0, "O": 0.4, "Hf": 0.01, "Ta": 0.01, "Mo": 0.58}, "threshold_shift_V": 0.233, "largest_force_left_eV_per_angstrom": 0.115, "dopants": {"Mo": {"effective_coordination_number": 3.91, "oxygen_bond_angstrom": 1.789, "share_of_its_oxygens_on_Si": 0.09, "share_of_its_oxygens_on_Hf": 0.26}, "Ta": {"effective_coordination_number": 5.61, "oxygen_bond_angstrom": 1.967, "share_of_its_oxygens_on_Si": 0.0, "share_of_its_oxygens_on_Hf": 0.58}}, "Si_O_Si_bridges": 47, "oxygens_on_one_Si": 2, "O_O_bonds": 0}, "structure_from_the_learned_potentials": {"cell_angstrom": [10.5, 10.5, 31.0], "elements": "Si O O Si O O Si O O O O O O O O O O O Si Si O Si O O O O Si Si O O Si O O Si Si O Si O Si Si O O O O Si Si O O O O O O O Si Si O O O Si Si Si O O Si O O O Si O O O Si O O O O Hf O O O O Hf O O O O Hf O O O O O O Hf O Hf O O Hf O O O O Hf Hf Hf Hf Hf O Hf Hf Hf Hf O Hf Hf Hf O Hf O O O O Hf O Hf O O O O O O O O O O Hf O O Hf O Hf O O O O Ta O O O O O Ta O O O O O O O O Mo O O Mo O O O O Mo O Mo O Mo Mo", "tags": "0010011010001101100100001001101110110010011110000110110111001001011101011112112111121122221212222122122211212111212211221112211122121222112221121111111111111111111111111111111", "positions_angstrom": [[9.808, 4.388, 6.274], [6.827, 3.411, 8.068], [10.134, 6.898, 12.272], [0.954, 9.727, 6.721], [6.502, 7.398, 5.725], [4.792, 6.685, 10.233], [2.896, 4.456, 9.424], [2.878, 5.903, 8.63], [8.648, 7.676, 10.054], [0.759, 0.532, 5.736], [5.803, 4.938, 6.277], [9.678, 7.114, 7.729], [4.682, 5.901, 12.893], [4.627, 1.166, 11.841], [9.866, 4.404, 7.889], [3.134, 8.444, 9.372], [9.887, 1.487, 12.179], [4.779, 7.23, 7.562], [6.358, 0.833, 6.709], [8.931, 0.349, 11.455], [8.28, 4.0, 5.88], [10.03, 7.358, 6.166], [0.396, 3.266, 5.781], [7.738, 0.859, 7.608], [6.504, 4.428, 10.321], [0.888, 8.255, 6.04], [6.811, 3.658, 6.471], [9.835, 8.059, 11.144], [2.646, 9.927, 11.505], [4.859, 0.7, 7.425], [10.325, 4.123, 9.377], [2.753, 7.304, 11.731], [7.034, 2.748, 12.1], [3.263, 0.778, 7.86], [5.813, 3.375, 9.29], [3.184, 4.775, 11.0], [3.914, 7.117, 8.905], [10.159, 9.804, 7.743], [6.188, 1.492, 11.452], [6.037, 6.415, 6.92], [4.265, 3.652, 8.887], [0.19, 5.956, 19.353], [6.018, 1.878, 9.882], [1.442, 3.686, 9.308], [3.898, 6.16, 11.509], [0.844, 1.93, 6.586], [7.196, 6.24, 8.079], [6.655, 10.052, 5.728], [10.175, 5.834, 5.599], [2.015, 1.936, 11.766], [10.376, 5.498, 10.233], [2.39, 1.992, 7.149], [0.733, 8.415, 10.403], [3.146, 0.924, 11.133], [7.415, 8.677, 6.122], [9.393, 9.385, 11.954], [9.047, 3.345, 10.152], [3.2, 0.998, 9.491], [9.21, 0.554, 8.255], [8.287, 7.394, 8.497], [0.674, 2.452, 12.546], [6.299, 2.237, 5.864], [8.869, 8.301, 5.478], [2.298, 8.534, 10.774], [10.222, 1.77, 7.786], [8.456, 4.977, 12.09], [7.303, 0.336, 11.712], [7.781, 3.858, 11.161], [7.6, 8.695, 7.765], [9.126, 0.46, 9.849], [2.43, 9.941, 7.389], [10.018, 5.346, 11.821], [2.776, 0.224, 21.905], [9.84, 9.897, 18.11], [6.104, 5.405, 21.86], [6.252, 9.02, 25.511], [8.004, 6.969, 21.382], [2.743, 8.015, 21.726], [2.754, 9.022, 25.513], [7.905, 2.977, 19.833], [9.847, 5.489, 21.79], [9.798, 9.532, 20.129], [5.832, 8.682, 15.47], [4.498, 6.617, 23.508], [1.014, 3.37, 19.897], [6.263, 2.794, 21.641], [4.497, 2.619, 25.084], [9.75, 6.581, 25.469], [1.0, 9.342, 23.699], [2.75, 3.768, 25.522], [7.988, 0.273, 19.927], [6.248, 1.326, 25.455], [4.286, 8.07, 19.689], [2.751, 10.457, 23.979], [0.993, 1.371, 23.5], [6.252, 10.457, 23.982], [4.496, 1.366, 23.499], [4.387, 3.558, 14.654], [9.752, 10.461, 23.985], [9.752, 9.024, 25.517], [7.831, 5.452, 20.091], [4.501, 9.34, 23.693], [8.001, 1.37, 23.503], [4.502, 7.873, 25.089], [1.018, 1.734, 21.385], [8.013, 1.585, 21.414], [0.998, 2.619, 25.089], [2.875, 4.184, 20.003], [6.245, 3.768, 25.512], [0.949, 6.934, 21.324], [4.151, 6.646, 17.99], [9.622, 4.224, 20.151], [8.003, 7.873, 25.09], [6.196, 8.009, 21.531], [6.249, 5.208, 23.988], [2.749, 5.208, 23.995], [4.499, 6.871, 21.377], [2.632, 5.425, 18.428], [1.001, 7.875, 25.094], [9.748, 1.328, 25.46], [6.393, 4.034, 18.131], [1.056, 8.348, 19.859], [0.382, 4.04, 12.276], [9.75, 5.211, 23.996], [8.004, 6.619, 23.507], [2.727, 9.487, 20.297], [9.719, 2.749, 21.588], [6.262, 0.24, 21.828], [8.001, 4.093, 23.702], [8.004, 9.342, 23.697], [2.793, 2.719, 21.579], [2.751, 6.58, 25.465], [9.749, 0.242, 21.829], [2.746, 1.326, 25.45], [1.0, 4.094, 23.707], [6.254, 6.577, 25.46], [6.339, 9.534, 20.087], [8.053, 8.307, 19.844], [4.496, 4.09, 23.697], [7.999, 2.622, 25.089], [9.748, 3.77, 25.522], [4.498, 1.591, 21.391], [1.112, 0.353, 19.964], [0.996, 6.622, 23.512], [10.233, 0.748, 15.452], [3.582, 8.55, 17.302], [6.282, 4.166, 20.228], [4.385, 0.591, 16.122], [2.688, 5.488, 21.556], [8.26, 9.182, 15.97], [6.119, 9.776, 18.052], [9.053, 6.708, 16.932], [8.998, 0.258, 16.764], [7.262, 6.561, 14.859], [7.88, 3.846, 15.783], [4.453, 0.162, 19.964], [6.258, 6.998, 17.507], [4.238, 6.033, 16.083], [9.774, 8.03, 21.646], [4.593, 3.078, 19.859], [9.144, 4.396, 18.113], [4.934, 9.612, 16.709], [0.959, 2.509, 14.163], [7.476, 1.441, 17.112], [3.918, 5.174, 14.495], [1.15, 7.089, 16.874], [0.529, 4.403, 16.402], [4.842, 5.582, 19.742], [2.248, 5.201, 14.237], [0.125, 5.903, 17.465], [1.998, 2.035, 16.738], [7.4, 7.508, 16.221], [9.779, 2.19, 17.323], [7.85, 3.287, 17.362], [0.59, 2.482, 15.986]]}, "structure_after_r2SCAN": {"cell_angstrom": [10.5, 10.5, 31.0], "elements": "Si O O Si O O Si O O O O O O O O O O O Si Si O Si O O O O Si Si O O Si O O Si Si O Si O Si Si O O O O Si Si O O O O O O O Si Si O O O Si Si Si O O Si O O O Si O O O Si O O O O Hf O O O O Hf O O O O Hf O O O O O O Hf O Hf O O Hf O O O O Hf Hf Hf Hf Hf O Hf Hf Hf Hf O Hf Hf Hf O Hf O O O O Hf O Hf O O O O O O O O O O Hf O O Hf O Hf O O O O Ta O O O O O Ta O O O O O O O O Mo O O Mo O O O O Mo O Mo O Mo Mo", "tags": "0010011010001101100100001001101110110010011110000110110111001001011101011112112111121122221212222122122211212111212211221112211122121222112221121111111111111111111111111111111", "positions_angstrom": [[9.808, 4.388, 6.274], [6.827, 3.411, 8.068], [10.113, 6.818, 12.311], [0.954, 9.727, 6.721], [6.502, 7.398, 5.725], [4.801, 6.663, 10.22], [2.891, 4.449, 9.405], [2.878, 5.903, 8.63], [8.655, 7.612, 10.064], [0.759, 0.532, 5.736], [5.803, 4.938, 6.277], [9.678, 7.114, 7.729], [4.728, 5.772, 12.846], [4.618, 1.103, 11.804], [9.866, 4.404, 7.889], [3.128, 8.429, 9.395], [9.852, 1.408, 12.159], [4.779, 7.23, 7.562], [6.358, 0.833, 6.709], [8.903, 0.27, 11.435], [8.28, 4.0, 5.88], [10.03, 7.358, 6.166], [0.396, 3.266, 5.781], [7.738, 0.859, 7.608], [6.501, 4.392, 10.334], [0.888, 8.255, 6.04], [6.811, 3.658, 6.471], [9.828, 7.977, 11.172], [2.615, 9.902, 11.511], [4.859, 0.7, 7.425], [10.336, 4.087, 9.365], [2.807, 7.287, 11.769], [7.047, 2.675, 12.075], [3.263, 0.778, 7.86], [5.81, 3.359, 9.285], [3.164, 4.766, 10.985], [3.914, 7.117, 8.905], [10.159, 9.804, 7.743], [6.176, 1.439, 11.425], [6.037, 6.415, 6.92], [4.265, 3.652, 8.887], [0.345, 5.169, 19.288], [6.01, 1.857, 9.864], [1.451, 3.665, 9.272], [3.92, 6.127, 11.495], [0.844, 1.93, 6.586], [7.196, 6.24, 8.079], [6.655, 10.052, 5.728], [10.175, 5.834, 5.599], [1.991, 1.912, 11.676], [10.422, 5.419, 10.288], [2.39, 1.992, 7.149], [0.736, 8.325, 10.453], [3.135, 0.881, 11.11], [7.415, 8.677, 6.122], [9.368, 9.314, 11.957], [9.056, 3.304, 10.134], [3.202, 0.971, 9.482], [9.21, 0.554, 8.255], [8.287, 7.394, 8.497], [0.658, 2.342, 12.509], [6.299, 2.237, 5.864], [8.869, 8.301, 5.478], [2.3, 8.492, 10.802], [10.222, 1.77, 7.786], [8.453, 4.906, 12.087], [7.276, 0.264, 11.674], [7.785, 3.797, 11.144], [7.6, 8.695, 7.765], [9.118, 0.409, 9.842], [2.43, 9.941, 7.389], [10.021, 5.257, 11.862], [2.856, -0.544, 21.729], [9.979, 9.155, 17.951], [6.174, 4.615, 21.672], [6.328, 8.236, 25.335], [8.083, 6.185, 21.206], [2.837, 7.244, 21.564], [2.83, 8.239, 25.337], [8.026, 2.186, 19.67], [9.916, 4.711, 21.645], [9.88, 8.746, 19.963], [6.106, 7.887, 15.271], [4.575, 5.834, 23.332], [1.109, 2.572, 19.736], [6.358, 2.01, 21.459], [4.573, 1.836, 24.908], [9.827, 5.798, 25.293], [1.077, 8.558, 23.523], [2.827, 2.984, 25.346], [8.073, -0.511, 19.744], [6.324, 0.543, 25.279], [4.324, 7.258, 19.486], [2.827, 9.673, 23.803], [1.069, 0.588, 23.324], [6.329, 9.674, 23.806], [4.573, 0.583, 23.323], [4.52, 3.028, 13.98], [9.828, 9.678, 23.809], [9.828, 8.241, 25.341], [7.929, 4.66, 19.93], [4.578, 8.556, 23.517], [8.077, 0.587, 23.327], [4.579, 7.09, 24.913], [1.117, 0.954, 21.216], [8.106, 0.792, 21.239], [1.074, 1.836, 24.913], [2.966, 3.395, 19.828], [6.322, 2.985, 25.336], [1.035, 6.163, 21.173], [4.28, 5.828, 17.794], [9.725, 3.438, 20.022], [8.08, 7.09, 24.914], [6.265, 7.22, 21.316], [6.325, 4.424, 23.812], [2.826, 4.425, 23.819], [4.574, 6.082, 21.188], [2.683, 4.654, 18.24], [1.078, 7.092, 24.918], [9.825, 0.545, 25.284], [6.554, 3.221, 17.956], [1.136, 7.572, 19.702], [0.342, 3.94, 12.384], [9.827, 4.428, 23.82], [8.08, 5.836, 23.331], [2.81, 8.704, 20.127], [9.811, 1.964, 21.443], [6.349, -0.544, 21.644], [8.078, 3.31, 23.526], [8.081, 8.559, 23.521], [2.895, 1.95, 21.405], [2.827, 5.797, 25.29], [9.829, -0.543, 21.653], [2.823, 0.543, 25.274], [1.076, 3.311, 23.531], [6.33, 5.794, 25.284], [6.431, 8.756, 19.882], [8.15, 7.517, 19.661], [4.572, 3.307, 23.521], [8.075, 1.838, 24.913], [9.824, 2.987, 25.346], [4.589, 0.802, 21.212], [1.205, -0.419, 19.798], [1.073, 5.839, 23.336], [10.556, 0.025, 15.313], [3.767, 7.668, 16.99], [6.384, 3.367, 20.039], [4.491, -0.312, 15.768], [2.78, 4.707, 21.372], [8.49, 8.394, 15.814], [6.19, 9.051, 17.86], [9.241, 5.949, 16.899], [9.226, -0.518, 16.545], [7.496, 5.699, 14.826], [8.099, 3.049, 15.624], [4.539, -0.634, 19.8], [6.423, 6.273, 17.387], [4.513, 5.084, 15.971], [9.85, 7.25, 21.48], [4.683, 2.279, 19.675], [9.299, 3.636, 17.976], [5.104, 8.773, 16.443], [1.012, 2.13, 14.098], [7.703, 0.641, 16.894], [4.076, 4.637, 14.244], [1.281, 6.392, 16.765], [0.739, 3.68, 16.34], [4.923, 4.772, 19.545], [2.392, 4.714, 14.141], [0.369, 5.14, 17.394], [2.249, 1.348, 16.576], [7.646, 6.699, 16.147], [9.975, 1.45, 17.206], [8.043, 2.496, 17.203], [0.787, 1.75, 15.888]]}, "run_times": ["melt and quench of 2 cells with the learned potential PET-MAD, 64 runs (175 atoms): 2,414 to 6,155 s each on 4 vCPUs (AMD EPYC, Intel Xeon).", "r²SCAN relaxation, 128 runs (175 atoms): 132 to 1,248 s each on 16 vCPUs (AMD EPYC, Intel Xeon).", "HSE06 single point, 4 runs (175 atoms): 655 to 1,782 s each on 16 vCPUs (AMD EPYC, Intel Xeon)."]}